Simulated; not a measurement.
{"title": "Selective deposition: HfCpCl₃ [trichloro(cyclopentadienyl)hafnium] on a layer of the inhibitor aniline on bare W(110)", "layer": {"each_molecule_binds_by": "aniline → C₆H₆N* + ½ H₂", "molecules_in_the_full_cell": 4, "molecules_per_nm2": 2.7, "note": "The layer is taken as given here, whether or not it would form and last at a process's temperature."}, "notation": "A star marks what is bound to the surface, and an inhibitor's group is written as its formula in square brackets.", "series": [{"series": "Selective deposition: HfCpCl₃ [trichloro(cyclopentadienyl)hafnium] on a layer of aniline on each surface", "what_changes": "the surface"}, {"series": "Selective deposition: each precursor on a layer of aniline on bare W(110)", "what_changes": "the precursor"}, {"series": "Selective deposition: HfCpCl₃ [trichloro(cyclopentadienyl)hafnium] on a layer of each inhibitor on bare W(110)", "what_changes": "the inhibitor"}], "method": {"slab": "The slab was cut from the bulk crystal, with 4 atomic layers. The lowest 2 are held at the bulk's places. Its pattern was then repeated in a wider cell. Learned potentials proposed the layer's packing. For this record DFT relaxed all but the 42 held atoms of the slab's 136 (W₈₄C₂₄H₂₄N₄), in a periodic cell of 12.94 by 12.94 Å at 118° (1.48 nm²) that is 27.5 Å high. Those atoms and that height are the full layer's.", "dft": "Plane-wave PAW DFT, with a cutoff of 510 eV (around which the plane waves fade out), a 2×2 mesh of k-points shifted from Γ by 0.5 and 0.5 of a step, Gaussian smearing of 0.2 eV and a dipole correction. Each gas is one molecule in a box, at the same cutoff. Structures were converged on r²SCAN+rVV10's own forces, to 0.05 eV/Å, or at worst 0.1, unless a doubt says otherwise, by our optimiser, in which a learned potential only chooses the next point. Each energy is then a single point with a search for lower electronic states, magnetic ones included. The values in optB88-vdW and rev-vdW-DF2 are such single points on r²SCAN+rVV10's structures, and not those methods' own minima or saddles.", "search": "The structures were proposed by the potential PET-MAD (PET-MAD-S 1.6, learned from r²SCAN without spin), with D3(BJ) added. For binding, the whole precursor was dropped on the layer from up to 32 starts, and the lowest were briefly annealed with the layer. A reaction's own start counts as bound too, unless the potential's way in to it has a hump that would hinder it. A lower start behind such a hump is noted, or listed as a reaction if it binds by over 1.8 eV. Each search's energies count from the lowest, in DFT, of a few forms of the layer alone, among them any lower one that it had itself made. These reactions were searched, unless a note says otherwise: the sort that is fastest on the clean face and up to two others, at the roomiest places that the layer leaves, and the likeliest of a few sorts of attack on the inhibitor. For each, the precursor was lowered into the layer from up to 32 starts, held with its bonds half made, and annealed. The lowest structures were climbed to saddles, or scanned along those bonds. Where the top was low, the precursor was also drawn back out by stages, to look for a higher point on its way in. DFT then converged the best path's top and its products, but didn't follow the path between them. A saddle has a negative curvature in DFT along the reacting bonds, and may have soft unstable motions besides. Where none was reached, the top is a structure that springs held, without the springs' energy, which can lie above or below the true saddle. Where the way in has a top too, the values are for the one whose free energy at 500 K is estimated to be higher, and each rate takes whichever is higher by its own method and temperature. A second learned potential also annealed some of the best structures, and its structure is used where DFT found that clearly lower. A lower pose or path, or another reaction altogether, may exist.", "states": "All of these are r²SCAN+rVV10's, unless a key names another method. An atom's number is its place in the cell, and a bonded neighbour is any atom within about 1.3 times the sum of the covalent radii, which at a saddle can be a mere contact. Energies count from the surface before the step, with any arriving gas far away. The dipole is the whole cell's, and is positive where its positive end is on top. The room above a site is the mean distance to the inhibitors' nearest heavy atom from points 1.5, 3 and 4.5 Å above it, each counted up to 6 Å. Positions are those of the precursor and the atoms that hold it, with the vacuum along +z.", "rates": "Rates are by transition-state theory, from each named method's energies on r²SCAN+rVV10's structures, with a value for each temperature. The spread is the range of the methods' logarithms. rev-vdW-DF2 and optB88-vdW are close kin, so their agreement shows little. Gases are ideal, with their translation, rigid rotation, symmetry number and spin. Estimated vibrations come from a rule of ours, which turns a gas's rigid motions into soft vibrations and is fitted to calculated ones, so their prefactors are only typical ones. On 919 calculated states, most of them outside that fit, it misses the free energy's thermal part by 12% on average (about 13-fold in a rate at 280 °C), and by far more with bulky ligands, so it's shifted to match a like calculated state where there is one. For a bulky precursor that is bonded or reacting on an insulator's layer, that shift instead comes from fits of ours to how tightly its structure is held, made on about 4,000 calculated states. With each face left out in turn, they miss those states' thermal part by 5% on average (about threefold in a rate at 250 °C). They're less sure in the most crowded states, and at a top that is no saddle. On a conductor's layer the same fits are used, and are less sure, since they were made on insulators. They're corrected there by half of their mean miss on the clean face, for that precursor or else for others. Every site is taken to cover 0.2 nm², to match the calculated one, to ignore its neighbours and to trap each molecule that strikes it while it's empty. Desorption follows from that by detailed balance. “At once” marks a constant over kT/h, about 10¹³ s⁻¹, where this theory fails and no spread is given. A reaction's rate is how fast an unreacted site is converted for good, if that were its only reaction. A product can fall back until its by-product leaves, or until a further step uses it up, which is assumed to take a second. Only the time that a site spends unreacted is counted, so a rate can exceed that step's. An H atom that splits off an arriving molecule on a metal is assumed not to return. The rate includes the wait for a molecule, so it can't exceed the collisions, and methods that all reach that limit may still differ on the barrier. Tunnelling, other conformers and a weakly bound molecule's free gliding are left out, so the spread isn't the whole error. These are single steps on an ideal face, and not rates of growth."}, "known_errors": ["This method's transition states missed our check against measurements: r²SCAN+rVV10 put 18 of 19, mostly of small molecules on silicon and metals, lower against the gas than experiments do, and was off by 0.38 eV on average (76% of their mean size, or 3.7 decades in a rate at 250 °C), and rev-vdW-DF2 by 0.30 eV (59%). A second check judged r²SCAN+rVV10's mean errors by pass marks that we fixed beforehand. Its measurements are mostly of small molecules, and its desorptions mostly of weakly bound ones, near 200 K. The 55 free-energy barriers to desorption from metals were 22% off, mostly too high, which passes, but is no better than guessing one value for all (rev-vdW-DF2 was 30% off, mostly too low, and misses). Without Au and Ag r²SCAN+rVV10's error is 32%, which would miss. The 31 on bare oxides and graphite were 18% off, which passes (rev-vdW-DF2 was 29% off, and misses). The 20 prefactors of desorption were 1.5 decades off, mostly too high, which only just passes, but is no better than guessing one value for all. The 16 free-energy barriers to a first reaction on metals were 26% off, mostly too low, which misses (rev-vdW-DF2 was 26% off, mostly too low, and misses). The 14 free-energy barriers to a layer's decomposition on metals were 51% off, mostly too high, which misses, and is no better than guessing one value for all (rev-vdW-DF2 was 50% off, and misses). The worst was four times too high, in a perfect layer that left its fragments no free site, and 3 more layers gave no value. The 10 chances that a precursor reacts at a collision were 4.2 decades off, too high in 8, which misses, and is no better than guessing one value for all (rev-vdW-DF2 was 4.0 decades off, too high in 8, and misses). About half of those references are our estimates from the dose that saturates a face, whereas the calculation is for its best site. The 12 chances that H₂ or CH₄ reacts at a collision with a metal were 1.6 decades off, too high in 12, which passes (rev-vdW-DF2 was 1.0 decades off, too high in 10, and passes). The 43 full layers' densities were 27% off, which misses. On metals the outcome was right for 42 of 43 molecules that react on heating, and 18 of 27 that leave whole, which misses. Another 5 of its slowest cases hadn't ended. No rate was checked for a precursor of Mo, Ru or Hf, on a native oxide, or for any precursor on a layer.", "The layer is one packing in a small periodic cell, on an ideal slab, and a missing molecule repeats in every cell. A real layer has a range of gaps, and boundaries and dirt, and can spread aside to make room. A co-reactant can also change it, as by hydrolysing a silane's remaining ligands. So these numbers don't say whether a real film grows. No barrier in a layer has been checked against a measurement.", "Forty cases on layers were searched again, from another seed and with twice the effort. In r²SCAN+rVV10, 76 bound states moved by 0.06 eV on average (5% of the binding), and three were lower by 0.2 to 0.9 eV. 126 reactions' tops moved by 0.15 eV (13% of their mean distance from the gas's level): 12 were lower by 0.2 to 1.3 eV, and 14 higher by 0.2 to 1.0. So the fastest rate at 250 °C moved over a hundredfold on 17 of 75 faces. Both searches share their potentials and their rules for sites, and can miss the same path.", "Outside the rates, energies are electronic ones, extrapolated to no smearing, with no zero-point, thermal or entropy terms and no spin–orbit coupling. They hold for this slab and coverage, and the slab's size wasn't varied for this case.", "These are calculated steps on ideal slabs, and no forecast of whether or where a film grows, even where the methods agree. A rule that we built on such steps called 22 of 50 published cases of selective deposition rightly (44%), where always saying “no selectivity” gets 25."], "on_the_full_layer": {"the_layer_alone": {"room_above_the_roomiest_site_Å": 2.6, "work_function_eV": 3.13, "dipole_e_Å": 1.58}, "binding": {"value": {"quantity": "adsorption energy of the whole precursor, which is negative where it binds", "eV": {"r²SCAN+rVV10": -0.77, "optB88-vdW": -0.86, "rev-vdW-DF2": -0.66}, "agreement": "The slab's 3 methods with dispersion agree on the sign, and span 0.20 eV, or 26% of r²SCAN+rVV10's value."}, "held_by": "no bond or hydrogen bond, going by distances", "shortest_distances_Å": {"its H to an inhibitor's C": 2.4}, "height_of_its_Hf_above_the_undisturbed_layer's_highest_heavy_atom_Å": 1.3, "bader_charge_of_the_bound_molecule_e": -0.01}, "reactions": [{"sort": "scission of its Hf–Cl bond", "equation": "HfCpCl₃ → Hf(C₅H₅)Cl₂* + Cl*"}, {"sort": "scission of one of its C–H bonds", "equation": "HfCpCl₃ → C₅H₄Cl₃Hf* + H*, by C–H scission", "outcome": "DFT converged a saddle, which in the learned potential leads from the whole precursor to the products. On the way in between the inhibitors, the potential found no hump that lay above both its own top of the reaction and a level 1.1 eV under the gas.", "values": [{"quantity": "energy of the saddle, from the layer and the gas apart", "eV": {"r²SCAN+rVV10": 0.64, "optB88-vdW": 0.63, "rev-vdW-DF2": 0.78}, "agreement": "The slab's 3 methods with dispersion agree on the sign, and span 0.15 eV, or 23% of r²SCAN+rVV10's value."}, {"quantity": "barrier, from the bound precursor to the saddle", "eV": {"r²SCAN+rVV10": 1.41, "optB88-vdW": 1.49, "rev-vdW-DF2": 1.44}, "agreement": "The slab's 3 methods with dispersion span 0.08 eV, or 6% of r²SCAN+rVV10's value."}, {"quantity": "that top less the same reaction's on the clean face, each from its own reactants apart, in its own cell and at its own best site, which needn't be the same one", "eV": {"r²SCAN+rVV10": 3.54, "optB88-vdW": 2.83, "rev-vdW-DF2": 3.23}, "agreement": "The slab's 3 methods with dispersion agree on the sign, and span 0.71 eV, or 20% of r²SCAN+rVV10's value."}, {"quantity": "reaction energy with all the products on the surface, from the layer and the gas apart", "eV": {"r²SCAN+rVV10": -0.19, "optB88-vdW": 0.04, "rev-vdW-DF2": 0.06}, "agreement": "The slab's 3 methods with dispersion disagree on the sign, and span 0.25 eV, or 132% of r²SCAN+rVV10's value."}], "states": [{"state": "the reaction's top", "energy_eV": 0.64, "lengths_Å": {"C138–H143": 1.68, "H143–W76": 2.0, "C138–W77": 3.6}, "height_of_its_Hf_above_the_undisturbed_layer's_highest_heavy_atom_Å": 0.6, "bonded_neighbours_Å": {"W76": "H143 2.00, 10 W at 2.65 to 3.25", "W77": "N98 2.22, 10 W at 2.65 to 3.22", "C138": "C139 1.42, C142 1.44, Hf137 2.45", "H143": "W76 2.00"}, "bader_charges_e": {"W76": 0.17, "W77": 0.38, "C138": -0.33, "H143": -0.19}, "work_function_eV": 4.16, "dipole_e_Å": 0.72}, {"state": "the products on the surface", "energy_eV": -0.19, "lengths_Å": {"C138–H143": 3.35, "H143–W76": 3.12, "C138–W77": 2.5}, "height_of_its_Hf_above_the_undisturbed_layer's_highest_heavy_atom_Å": -0.2, "bonded_neighbours_Å": {"W76": "H147 1.94, C142 2.46, 10 W at 2.62 to 3.15", "W77": "H143 1.97, N98 2.25, C138 2.50, C142 2.55, 10 W at 2.76 to 3.29", "C138": "C139 1.46, C142 1.47, W73 2.25, W77 2.50, Hf137 2.75", "H143": "W82 1.88, W77 1.97, W81 1.97"}, "bader_charges_e": {"W76": 0.14, "W77": 0.57, "C138": -0.47, "H143": -0.47}, "work_function_eV": 3.95, "dipole_e_Å": 0.9}]}, {"sort": "an attack at the N that anchors the inhibitor, with a ligand going to the face's W", "equation": "[C₆H₆N]* + HfCpCl₃ → Cl* + [C₆H₆N]Hf(C₅H₅)Cl₂*", "outcome": "DFT converged a saddle. On the way in between the inhibitors, the potential found no hump that lay above both its own top of the reaction and a level 1.1 eV under the gas.", "doubts": ["Some of these results are doubtful; see the notes after them."], "values": [{"quantity": "energy of the saddle, from the layer and the gas apart", "eV": {"r²SCAN+rVV10": -0.58, "optB88-vdW": -0.41, "rev-vdW-DF2": -0.3}, "agreement": "The slab's 3 methods with dispersion agree on the sign, and span 0.28 eV, or 48% of r²SCAN+rVV10's value."}, {"quantity": "barrier, from the bound precursor to the saddle", "eV": {"r²SCAN+rVV10": 0.19, "optB88-vdW": 0.45, "rev-vdW-DF2": 0.36}, "agreement": "The slab's 3 methods with dispersion span 0.26 eV, or 137% of r²SCAN+rVV10's value."}, {"quantity": "reaction energy with all the products on the surface, from the layer and the gas apart", "eV": {"r²SCAN+rVV10": -0.95, "optB88-vdW": -0.89, "rev-vdW-DF2": -0.71}, "agreement": "The slab's 3 methods with dispersion agree on the sign, and span 0.24 eV, or 25% of r²SCAN+rVV10's value."}], "states": [{"state": "the reaction's top", "energy_eV": -0.58, "lengths_Å": {"Hf137–N111": 3.03, "Hf137–Cl148": 2.88, "Cl148–W73": 3.48, "N111–W73": 2.74}, "height_of_its_Hf_above_the_undisturbed_layer's_highest_heavy_atom_Å": -0.6, "bonded_neighbours_Å": {"W73": "10 W at 2.65 to 3.19", "N111": "H118 1.02, C112 1.45, W68 2.12", "Hf137": "C117 2.33, C139 2.46, C140 2.46, C141 2.48, C138 2.48, C142 2.50, Cl149 2.40, Cl150 2.40, Cl148 2.88", "Cl148": "W76 2.65, W77 2.73, Hf137 2.88"}, "bader_charges_e": {"W73": 0.18, "N111": -1.26, "Hf137": 2.29, "Cl148": -0.7}, "work_function_eV": 3.4, "dipole_e_Å": 1.35}, {"state": "the products on the surface", "energy_eV": -0.95, "lengths_Å": {"Hf137–N111": 2.06, "Hf137–Cl148": 5.01, "Cl148–W73": 3.31, "N111–W73": 3.92}, "height_of_its_Hf_above_the_undisturbed_layer's_highest_heavy_atom_Å": 0.0, "bonded_neighbours_Å": {"W73": "10 W at 2.62 to 3.15", "N111": "H118 1.03, C112 1.42, Hf137 2.06", "Hf137": "N111 2.06, Cl150 2.36, Cl149 2.36, C142 2.48, C139 2.49, C138 2.49, C140 2.50, C141 2.50", "Cl148": "W76 2.55, W77 2.56"}, "bader_charges_e": {"W73": 0.1, "N111": -1.33, "Hf137": 2.34, "Cl148": -0.66}, "work_function_eV": 3.13, "dipole_e_Å": 1.57}], "positions_Å": {"the reaction's top": "W68 5.07 2.14 12.70; W73 7.50 3.31 12.63; W76 10.26 1.70 12.62; W77 10.01 4.40 12.78; N111 6.05 2.03 14.57; C112 6.43 0.63 14.56; H118 5.48 2.29 15.38; Hf137 8.05 1.73 16.84; C138 8.96 -0.37 17.79; C139 10.04 0.36 17.25; C140 10.21 1.54 18.01; C141 9.21 1.55 19.02; C142 8.45 0.36 18.89; H143 8.55 -1.29 17.40; H144 10.61 0.10 16.38; H145 10.92 2.33 17.82; H146 9.05 2.34 19.73; H147 7.60 0.09 19.49; Cl148 9.99 2.81 15.01; Cl149 5.82 1.37 17.65; Cl150 8.05 4.08 17.33"}, "notes_on_the_results": {"doubts": ["Its saddle wasn't followed down to the reactants and the products."]}}], "rates": {"celsius": [150, 250, 350], "gas_pressure_Pa": 10, "log10_collisions_with_a_site_per_second": [4.1, 4.1, 4.1], "the_whole_molecule": {"vibrations": "estimated", "entropy_of_adsorption_J_per_mol_K_at_250_C_and_1_bar": -189, "desorption": {"log10_prefactor_per_second_at_250_C": 17.8, "arrhenius_activation_energy_eV_at_250_C": {"r²SCAN+rVV10": 0.66, "rev-vdW-DF2": 0.55, "optB88-vdW": 0.75}, "log10_rate_constant_per_second": {"r²SCAN+rVV10": [9.9, 11.4, 12.4], "rev-vdW-DF2": [11.2, 12.5, "at once"], "optB88-vdW": [8.8, 10.6, 11.7], "spread": [2.4, 1.9, null]}}, "log10_share_of_sites_taken_if_it_did_not_react": {"r²SCAN+rVV10": [-5.7, -7.3, -8.3], "rev-vdW-DF2": [-7.0, -8.4, -9.2], "optB88-vdW": [-4.7, -6.5, -7.7], "spread": [2.3, 1.9, 1.5]}}, "reactions": [{"equation": "HfCpCl₃ → Hf(C₅H₅)Cl₂* + Cl*"}, {"equation": "HfCpCl₃ → C₅H₄Cl₃Hf* + H*, by C–H scission", "note": "By r²SCAN+rVV10 at 150 °C its H could return within a second, so its rate holds only if that H is carried off.", "vibrations": "estimated", "over_its_transition_state_from_the_bound_molecule": {"log10_prefactor_per_second_at_250_C": 11.8, "arrhenius_activation_energy_eV_at_250_C": {"r²SCAN+rVV10": 1.27, "rev-vdW-DF2": 1.3, "optB88-vdW": 1.34}, "log10_rate_constant_per_second": {"r²SCAN+rVV10": [-3.3, -0.4, 1.6], "rev-vdW-DF2": [-3.7, -0.7, 1.3], "optB88-vdW": [-4.2, -1.1, 1.0], "spread": [0.9, 0.7, 0.6]}}, "log10_reverse_rate_constant_per_second": {"r²SCAN+rVV10": [4.1, 5.9, 7.2], "rev-vdW-DF2": [5.4, 7.0, 8.1], "optB88-vdW": [6.9, 8.2, 9.1], "spread": [2.8, 2.3, 1.9]}, "log10_chance_that_a_colliding_molecule_reacts_before_it_leaves": {"r²SCAN+rVV10": [-13.1, -11.8, -10.8], "rev-vdW-DF2": [-14.8, -13.2, -12.0], "optB88-vdW": [-13.0, -11.7, -10.8], "spread": [1.8, 1.5, 1.2]}, "log10_rate_per_site_per_second_if_it_were_the_only_reaction": {"r²SCAN+rVV10": [-9.0, -7.7, -6.8], "rev-vdW-DF2": [-10.7, -9.1, -7.9], "optB88-vdW": [-8.9, -7.6, -6.7], "spread": [1.8, 1.5, 1.2]}}, {"equation": "[C₆H₆N]* + HfCpCl₃ → Cl* + [C₆H₆N]Hf(C₅H₅)Cl₂*, where the inhibitor's group is in square brackets", "note": "By r²SCAN+rVV10 at 150 °C its product mostly falls back, so its rate rests on the assumed further step, and would be higher if that is quicker.", "vibrations": "estimated", "over_its_transition_state_from_the_bound_molecule": {"log10_prefactor_per_second_at_250_C": 11.6, "arrhenius_activation_energy_eV_at_250_C": {"r²SCAN+rVV10": 0.15, "rev-vdW-DF2": 0.32, "optB88-vdW": 0.41}, "log10_rate_constant_per_second": {"r²SCAN+rVV10": [9.9, 10.2, 10.4], "rev-vdW-DF2": [7.8, 8.5, 9.0], "optB88-vdW": [6.8, 7.7, 8.3], "spread": [3.1, 2.5, 2.1]}}, "log10_reverse_rate_constant_per_second": {"r²SCAN+rVV10": [8.3, 9.1, 9.7], "rev-vdW-DF2": [7.9, 8.8, 9.4], "optB88-vdW": [7.0, 8.0, 8.7], "spread": [1.3, 1.1, 1.0]}, "log10_rate_of_first_reaching_its_product_per_site_per_second": {"r²SCAN+rVV10": [3.8, 2.9, 2.1], "rev-vdW-DF2": [0.8, 0.2, -0.2], "optB88-vdW": [2.0, 1.2, 0.7], "spread": [3.0, 2.7, 2.3]}, "log10_rate_per_site_per_second_if_it_were_the_only_reaction": {"r²SCAN+rVV10": [-4.2, -6.2, -7.6], "rev-vdW-DF2": [-7.1, -8.6, -9.6], "optB88-vdW": [-4.9, -6.8, -8.1], "spread": [2.9, 2.4, 2.0]}}]}}, "on_the_layer_with_one_molecule_missing": {"the_layer_alone": {"room_above_the_roomiest_site_Å": 4.0, "work_function_eV": 3.25, "dipole_e_Å": 1.47}, "binding": {"value": {"quantity": "adsorption energy of the whole precursor, which is negative where it binds", "eV": {"r²SCAN+rVV10": -1.86, "optB88-vdW": -1.52, "rev-vdW-DF2": -1.53}, "agreement": "The slab's 3 methods with dispersion agree on the sign, and span 0.34 eV, or 18% of r²SCAN+rVV10's value."}, "held_by": "bonding of its Hf to the face's W, bonding of its Cl to the face's W and hydrogen bonding of its Cl to an inhibitor's H", "shortest_distances_Å": {"its Cl to the face's W": 2.57, "its Hf to the face's W": 2.98}, "height_of_its_Hf_above_the_undisturbed_layer's_highest_heavy_atom_Å": 0.4, "bader_charge_of_the_bound_molecule_e": -0.59}, "reactions": [{"sort": "scission of its Hf–Cl bond", "equation": "HfCpCl₃ → Hf(C₅H₅)Cl₂* + Cl*", "outcome": "Its products didn't keep their bonds as DFT relaxed them."}], "not_searched": ["No further reaction was searched, since in the learned potential the precursor reacts freely with the face itself."], "rates": {"celsius": [150, 250, 350], "gas_pressure_Pa": 10, "log10_collisions_with_a_site_per_second": [4.1, 4.1, 4.1], "the_whole_molecule": {"vibrations": "estimated", "entropy_of_adsorption_J_per_mol_K_at_250_C_and_1_bar": -216, "desorption": {"log10_prefactor_per_second_at_250_C": 19.1, "arrhenius_activation_energy_eV_at_250_C": {"r²SCAN+rVV10": 1.75, "rev-vdW-DF2": 1.42, "optB88-vdW": 1.42}, "log10_rate_constant_per_second": {"r²SCAN+rVV10": [-1.8, 2.2, 4.9], "rev-vdW-DF2": [2.1, 5.4, 7.6], "optB88-vdW": [2.2, 5.4, 7.6], "spread": [4.0, 3.2, 2.7]}}, "log10_share_of_sites_taken_if_it_did_not_react": {"r²SCAN+rVV10": [0.0, 0.0, -0.9], "rev-vdW-DF2": [0.0, -1.3, -3.5], "optB88-vdW": [0.0, -1.4, -3.6], "spread": [0.0, 1.4, 2.7]}}}, "notes_on_the_results": {"doubts": ["No reaction with lasting products was found, which doesn't show that there is none."]}}, "run_times": ["annealing of the layer with the learned potential PET-MAD and D3(BJ), 2 runs (123 to 136 atoms): 211 to 296 s each on 16 vCPUs (AMD EPYC, Intel Xeon).", "search for the precursor's poses on the layer with the learned potential PET-MAD and D3(BJ), 2 runs (137 to 150 atoms): 378 to 732 s each on 16 vCPUs (AMD EPYC, Intel Xeon).", "search for the precursor's reaction in the layer with the learned potential PET-MAD and D3(BJ), 4 runs (137 to 150 atoms): 1,940 to 3,309 s each on 16 vCPUs (AMD EPYC, Intel Xeon).", "r²SCAN+rVV10 relaxation of a molecule in the DFT code, with the learned potential PET-MAD choosing the steps (14 atoms): 46 s on 8 vCPUs (AMD EPYC).", "r²SCAN+rVV10 single point of a molecule in the DFT code, with a search for lower electronic states (14 atoms): 61 s on 8 vCPUs (AMD EPYC).", "r²SCAN+rVV10 relaxation, with the learned potential PET-MAD choosing the steps, 14 runs (123 to 150 atoms): 40 to 1,412 s each on 16 vCPUs (AMD EPYC, Intel Xeon).", "anneals by molecular dynamics, and relaxations with a learned potential, and not DFT, 6 runs (137 to 150 atoms): 63 to 131 s each on one shared H100.", "r²SCAN+rVV10 single point, with a search for lower electronic states, 10 runs (123 to 150 atoms): 584 to 3,121 s each on 16 vCPUs (AMD EPYC, Intel Xeon).", "r²SCAN+rVV10 held relaxation, with the learned potential PET-MAD choosing the steps (150 atoms): 868 s on 16 vCPUs (Intel Xeon).", "r²SCAN+rVV10 search for a saddle in the DFT code, with the learned potential PET-MAD choosing the steps, 4 runs (150 atoms): 890 to 2,364 s each on 16 vCPUs (Intel Xeon).", "rev-vdW-DF2 single point, with a search for lower electronic states, 10 runs (123 to 150 atoms): 432 to 1,715 s each on 16 vCPUs (AMD EPYC, Intel Xeon).", "optB88-vdW single point, with a search for lower electronic states, 10 runs (123 to 150 atoms): 488 to 2,040 s each on 16 vCPUs (AMD EPYC, Intel Xeon).", "rev-vdW-DF2 single point of a molecule in the DFT code, with a search for lower electronic states (14 atoms): 72 s on 8 vCPUs (Intel Xeon).", "optB88-vdW single point of a molecule in the DFT code, with a search for lower electronic states (14 atoms): 49 s on 8 vCPUs (Intel Xeon)."]}